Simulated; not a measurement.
{"formula": "SrCaNiGa", "space_group": "R3m", "property": "relaxed structure and formation energy", "method": {"name": "r²SCAN+rVV10", "program": "dft", "known_error": "On layered crystals in our tests, it missed measured formation enthalpies by 0.08 eV per atom and volumes by 1.9% on average. Its competing phases and elements may have used any of our builds. Put on one zero, their energies agreed within 0.13 meV per atom in nine of ten, but about one magnetic run in fifty ended in another state."}, "notes": ["A learned potential took the relaxation's first steps, and DFT finished it. No distortion of lower symmetry was looked for, except any that an order of spins or orbitals brings, so the crystal may be unstable against one.", "The hull is built from a list of measured and predicted phases of these elements, in the same method. Most of those were relaxed by a learned potential and then loosely by DFT, which in a few left the potential's cell as it was.", "In our tests the cohesive energies of 22 transition metals missed by 0.4 eV per atom on average, and a compound carries its elements' errors in proportion.", "The states at the Fermi level are averaged over about 0.1 eV.", "Our list of phases has no other structure of this formula, so none was compared."], "structure": {"cell": {"a": 4.169, "c": 23.145}, "sites": [["Sr", "3a", 0, 0, 0], ["Ca", "3a", 0, 0, 0.1726], ["Ni", "3a", 0, 0, 0.4247], ["Ga", "3a", 0, 0, 0.7586]], "relaxed_in": "r²SCAN+rVV10", "before_relaxation": {"source": "a calculated one from the Alexandria database", "space_group": "R3m", "cell": {"a": 4.248, "c": 22.777}, "sites": [["Sr", "3a", 0, 0, 0], ["Ca", "3a", 0, 0, 0.1724], ["Ni", "3a", 0, 0, 0.4253], ["Ga", "3a", 0, 0, 0.7588]]}}, "values": {"formation_energy_eV_per_atom": -0.287, "energy_above_hull_meV_per_atom": 62, "cohesive_energy_eV_per_atom": 3.31, "band_gap_eV": 0.0, "states_at_fermi_level_per_eV_per_atom": 0.85, "unenhanced_sommerfeld_coefficient_mJ_per_K2_per_mol_of_atoms": 2.0, "density_g_per_cm3": 3.66, "volume_Å3_per_atom": 29.03, "magnetic_order": "none", "dimensions_of_bonding": 2, "is_polar": true, "nearest_neighbours_Å": {"Ni–Ga": 2.41, "Ca–Ga": 3.05, "Sr–Ni": 3.2}, "neighbours": {"Sr": "3 Ni at 3.20 Å and 3 Ga at 3.21 Å", "Ca": "3 Ga at 3.05 Å and 3 Ni at 3.05 Å", "Ni": "3 Ga at 2.41 Å, 3 Ca at 3.05 Å and 3 Sr at 3.20 Å", "Ga": "3 Ni at 2.41 Å, 3 Ca at 3.05 Å and 3 Sr at 3.21 Å"}, "shortest_distances_of_other_pairs_Å": {"Sr–Ca": 4.0}, "lowest_mixture_of_other_formulas": [{"formula": "Ca3Ni4Ga4", "space_group": "I-43m", "share_of_atoms": 0.458, "formation_energy_eV_per_atom": -0.502, "structure_is_from": "the Materials Project"}, {"formula": "Ca3Ni2Ga2", "space_group": "Pbcm", "share_of_atoms": 0.292, "formation_energy_eV_per_atom": -0.406, "structure_is_by_analogy": true}, {"formula": "Sr", "share_of_atoms": 0.25}], "energy_above_that_mixture_meV_per_atom": 62}, "notes_on_the_results": {"notes": ["The strongest bonds, judged by their lengths, form layers, and the shortest contact between those is Sr–Ca at 4.43 Å.", "The formation energy is relative to fcc Sr (ferromagnetic in r²SCAN+rVV10, unlike the real metal; the moments lower that metal by about 8 meV per Sr atom), fcc Ca, ferromagnetic fcc Ni and α-Ga.", "Weak moments appear on a coarse mesh of k-points, but not on the finest."]}, "run_times": {"relaxation_and_ground_state": ["The learned potential PET-OMat, first guess at the structure, which DFT may not use (4 atoms): 9 s on 4 vCPUs (Intel Xeon).", "r²SCAN+rVV10 single point, 6 runs: from 8 s (4 atoms, 338 k-points, light settings) to 22 s (4 atoms, 338 k-points, spin-polarised, light settings) on 4 vCPUs (AMD EPYC), summing to 1.8 min.", "r²SCAN+rVV10 single point, 2 runs (8 atoms, 196 k-points, spin-polarised, light settings): 15 to 21 s each on 16 vCPUs (AMD EPYC).", "r²SCAN+rVV10 relaxation, 3 runs (4 atoms, spin-polarised, 5 steps): from 17 s (392 k-points) to 73 s (2,048 k-points) on 16 vCPUs (AMD EPYC), summing to 2.6 min.", "r²SCAN+rVV10 single point with band energies (4 atoms, 400 k-points, bands at 213 k-points): 24 s on 4 vCPUs (AMD EPYC).", "Together these used 61 vCPU-minutes."]}}